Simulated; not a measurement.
{"formula": "NaCrSnS4", "space_group": "Pm", "property": "effective masses", "method": {"name": "r²SCAN without spin–orbit coupling or phonons, as the bare bands' conductivity masses, averaged over each edge's carriers at 300 K", "program": "The DFT code and BoltzTraP2 26.3.1", "known_error": "We have no test on magnets, whose masses depend strongly on the functional."}, "notes": ["A carrier's mass is the harmonic mean over directions.", "The distance to the next band is the least at one k-point, among the states within 0.1 eV of the edge.", "The moments are held in their order, which a real crystal may have lost at 300 K. Another order, even of nearly the same energy, can halve or double a heavy mass.", "The remaining notes are on the crystal's structure and ground state.", "r²SCAN can choose the wrong magnetic order, or give one to a crystal that really has none."], "caution": "The crystal's structure or ground state is in some doubt; see the notes after the results.", "values": {"electron_mass_mₑ": 0.65, "electron_masses_by_direction_mₑ": {"along a": 0.41, "along b": 0.59, "normal to the ab plane": 2.0}, "electron_density_of_states_mass_mₑ": 0.76, "effective_density_of_conduction_states_at_300_K_per_cm3": 1.7e+19, "distance_to_the_next_conduction_band_of_its_spin_eV": 0.86, "hole_mass_mₑ": 1.2, "hole_masses_by_direction_mₑ": {"along b": 0.43, "at 2° from a": 5.3, "at 2° from the normal to the ab plane": 32}, "hole_density_of_states_mass_mₑ": 2.6, "effective_density_of_valence_states_at_300_K_per_cm3": 1e+20, "distance_to_the_next_valence_band_of_its_spin_eV": 0.09}, "structure": {"cell": {"a": 6.212, "b": 3.627, "c": 7.22, "beta": 107.78}, "sites": [["Na", "1a", 0, 0, 0], ["Cr", "1a", 0.1444, 0, 0.5112], ["Sn", "1b", 0.6436, 0.5, 0.4997], ["S", "1a", 0.5402, 0, 0.7077], ["S", "1a", 0.7563, 0, 0.2985], ["S", "1b", 0.0587, 0.5, 0.7053], ["S", "1b", 0.224, 0.5, 0.3127]], "relaxed_in": "r²SCAN", "starting_structure": "a calculated one, made by putting other elements into a structure from the Materials Project or the Crystallography Open Database and relaxing it with the learned potential PET-OMat"}, "ground_state": {"method": "r²SCAN", "program": "dft", "energy_above_hull_meV_per_atom": 7, "magnetic_order": "antiferromagnetic"}, "notes_on_the_results": {"notes": ["The magnetic cell is twice as large as the crystal's primitive cell. That folds the bands, so the next band can be the same one, brought from another wavevector.", "The remaining notes are on the crystal's structure and ground state.", "The crystal lies 7 meV per atom above another structure of this formula, one from our own calculations in space group P2/m.", "Without a U, the gap in r²SCAN of a compound with moments on an open d shell can be several times too narrow."]}, "run_times": {"this_property": ["r²SCAN single point with band energies, 6 runs (14 atoms, 120 k-points, spin-polarised): from 45 s (bands at 55 k-points) to 96 s (bands at 320 k-points) on 16 vCPUs (Intel Xeon), summing to 7.0 min.", "BoltzTraP2, band interpolation and Boltzmann transport (14 atoms, 14 bands, 806 irreducible k-points): 30 s on 4 vCPUs (AMD EPYC).", "Together these used 1.9 vCPU-hours."]}}